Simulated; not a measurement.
{"formula": "GaAl4P5", "space_group": "Imm2", "property": "surface energy and band edges", "of": {"face": "(0 1 0)", "termination": "AlP, with AlP at 1.94 Å and GaP at 3.87 Å beneath it as cut"}, "method": {"name": "r²SCAN on a slab, with HSE06 for the band edges that are marked so", "program": "dft", "known_error": "In our tests on ten faces, ionisation energies were on average 0.4 eV off in HSE06 and 0.8 in r²SCAN, and up to 1.1 and 1.7 too low (MgO), and seven faces' affinities 0.3 and 0.4 eV off on average, and up to 0.9 and 1.2; the surface energy is untested."}, "notes": ["The band edges are the crystal's own, and leave out the face's states in the gap.", "The cut breaks 9.4 Al–P (2.37 Å) bonds per nm², for the two new faces together.", "The slab is bare and stoichiometric. A learned potential (PET-OMat) chose its cut and starting positions, from which r²SCAN relaxed it, with its middle held. A reconstruction may have been missed.", "The remaining notes are on the crystal's structure and ground state.", "The gap in r²SCAN is typically 20 to 30% too narrow, by our tests."], "values": {"surface_energy_J_per_m2": 1.03, "ionisation_energy_eV": 5.85, "electron_affinity_eV": 3.94, "ionisation_energy_hse06_eV": 6.1, "electron_affinity_hse06_eV": 3.84, "gap_at_face_eV": 1.58, "empty_surface_states_below_conduction_bottom_eV": 0.33, "tensile_surface_stress_averaged_over_directions_N_per_m": 0.6, "outer_atoms_move_out_from_slab_middle_A": {"Al": -0.44, "P": 0.16}}, "structure": {"cell": {"a": 3.873, "b": 19.354, "c": 5.471}, "sites": [["Ga", "2a", 0, 0, 0], ["Al", "4d", 0, 0.1998, 0.0002], ["Al", "4d", 0, 0.4002, 0], ["P", "2b", 0, 0.5, 0.7497], ["P", "4d", 0, 0.0999, 0.7497], ["P", "4d", 0, 0.3, 0.7502]], "relaxed_in": "r²SCAN", "starting_structure": "a guess, made by putting other elements into another crystal's structure, and relaxing or resizing it with learned potentials", "slab": {"atoms": 30, "thickness_A": 29.0, "surface_cell": {"a": 3.87, "b": 5.47, "gamma": 90.0}}}, "ground_state": {"method": "r²SCAN", "program": "dft", "energy_above_hull_meV_per_atom": 2, "magnetic_order": "none"}, "notes_on_the_results": {"notes": ["Another cut of this face gives 0.96 J/m², as the mean of its two sides."]}, "run_times": {"this_property": ["The learned potential PET-OMat, first guess at the structure, which DFT may not use (10 atoms): 8 s on 4 vCPUs (AMD EPYC).", "The learned potential PET-OMat, screening and relaxations of candidate slabs, 3 runs (at most 128 atoms): from 28 s (1 face) to 3.7 min (14 faces) on 16 vCPUs, summing to 4.7 min.", "r²SCAN single point, 8 runs (cell with vacuum): from 15 s (30 atoms, 24 k-points) to 46 s (90 atoms, 8 k-points) on 16 vCPUs (AMD EPYC), summing to 3.5 min.", "r²SCAN single point, 9 runs: from 11 s (10 atoms, 104 k-points) to 38 s (60 atoms, 3 k-points, cell with vacuum) on 4 vCPUs (AMD EPYC), summing to 3.0 min.", "r²SCAN relaxation in a fixed cell, 8 runs (cell with vacuum): from 9 s (20 atoms, 15 k-points, 4 steps) to 35 s (90 atoms, 4 k-points, 4 steps) on 16 vCPUs (AMD EPYC), summing to 2.6 min.", "r²SCAN single point with band energies, 4 runs (cell with vacuum): from 36 s (30 atoms, 24 k-points, bands at 33 k-points) to 98 s (90 atoms, 8 k-points, bands at 13 k-points) on 16 vCPUs (AMD EPYC), summing to 4.5 min.", "r²SCAN single point with band energies, 2 runs (10 atoms, bands at 1 k-point): 8 s (64 k-points) and 8 s (48 k-points) on 4 vCPUs (AMD EPYC).", "HSE06 single point with band energies (10 atoms, 64 k-points, bands at 2 k-points): 19 s on 16 vCPUs (AMD EPYC).", "HSE06 single point, 4 runs (cell with vacuum): from 91 s (20 atoms, 12 k-points) to 9.4 min (60 atoms, 4 k-points) on 16 vCPUs (AMD EPYC), summing to 20 min.", "Together these used 9.6 vCPU-hours.", "These runs were for 4 cuts of its faces together."]}}